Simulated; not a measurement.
{"formula": "BaCo2Cl6", "space_group": "C2/c", "property": "electric field gradients and quadrupole couplings", "method": {"name": "r²SCAN+U+rVV10 (U = 2.3 eV on Co)", "program": "dft", "known_error": "In our tests on 74 crystals, none a known magnet or with a U, 83 quadrupole couplings lay typically 10% from the measured ones, but small ones can be far off, and in four salts with nearly degenerate d orbitals Fe's Mössbauer splittings were mostly 1.6 to 3 times too large."}, "notes": ["The gradients are for atoms at rest. Vzz is the tensor's principal value of largest size. A coupling is the size of eQVzz/h, for the isotope's tabulated quadrupole moment Q (Stone, IAEA, INDC(NDS)-0833, 2021). A site's number counts its element's sites in the structure's order.", "The gradients are those of the magnetic state, whose order, uneven filling of the orbitals or slight distortion can give a site a gradient or an asymmetry that the structure's symmetry forbids. Where it makes a site's atoms differ, the largest is given. An NQR line leaves out the hyperfine field of that order, which would split it.", "The remaining notes are on the crystal's structure and ground state.", "In our tests on five chlorides and bromides, the gap in r²SCAN with a U was up to 1.5 eV too narrow.", "r²SCAN+U+rVV10 can choose the wrong magnetic order, or give one to a crystal that really has none."], "caution": "The crystal's structure or ground state is in some doubt; see the notes after the results.", "values": {"sites": {"Ba": {"Vzz_1e21_V_per_m2": -7.55, "asymmetry": 0.73, "isotope": "137Ba", "quadrupole_coupling_size_MHz": 43.1, "highest_NQR_line_MHz": 23.4}, "Co": {"Vzz_1e21_V_per_m2": 4.09, "asymmetry": 0.41, "isotope": "59Co", "quadrupole_coupling_size_MHz": 41.5, "highest_NQR_line_MHz": 8.74}, "Cl1": {"Vzz_1e21_V_per_m2": 9.45, "asymmetry": 0.53, "Vzz_axis": "towards a neighbouring Co", "isotope": "35Cl", "quadrupole_coupling_size_MHz": 18.7, "highest_NQR_line_MHz": 9.76}, "Cl2": {"Vzz_1e21_V_per_m2": 9.52, "asymmetry": 0.32, "Vzz_axis": "towards a neighbouring Co", "isotope": "35Cl", "quadrupole_coupling_size_MHz": 18.8, "highest_NQR_line_MHz": 9.57}, "Cl3": {"Vzz_1e21_V_per_m2": -9.44, "asymmetry": 0.67, "Vzz_axis": "at 89° to its shortest bond (to Co)", "isotope": "35Cl", "quadrupole_coupling_size_MHz": 18.6, "highest_NQR_line_MHz": 10.0}}}, "structure": {"cell": {"a": 13.507, "b": 11.293, "c": 6.893, "beta": 110.05}, "sites": [["Ba", "4e", 0, 0.17, 0.25], ["Co", "8f", 0.1963, 0.4349, 0.2025], ["Cl", "8f", 0.1261, 0.0502, 0.6654], ["Cl", "8f", 0.1212, 0.2838, -0.0017], ["Cl", "8f", 0.1426, 0.4009, 0.4865]], "relaxed_in": "r²SCAN+U+rVV10 (U = 2.3 eV on Co)", "starting_structure": "a calculated one from the Alexandria database"}, "ground_state": {"method": "r²SCAN+U+rVV10", "program": "dft", "energy_above_hull_meV_per_atom": 94, "magnetic_order": "antiferromagnetic"}, "notes_on_the_results": {"notes": ["By Löwdin's projections, Cl1's p orbital along the axis of Vzz holds 1.77 electrons, and the two across it 1.89 each on average; Cl2's p orbital along the axis of Vzz holds 1.76 electrons, and the two across it 1.90 each on average; Cl3's p orbital along the axis of Vzz holds 1.95 electrons, and the two across it 1.81 each on average. These counts move charge from anions to cations, so they compare only between sites with like neighbours, and to about 0.03 electron. In our tests an imbalance of under 0.2 electron followed the gradient poorly.", "The remaining notes are on the crystal's structure and ground state.", "The crystal's relaxation moved far from the starting structure.", "The electrons with a U may settle in several states, and this is the lowest that a search found in this cell."]}, "run_times": {"this_property": ["r²SCAN+U+rVV10 single point with electric field gradients (18 atoms, 90 k-points, spin-polarised): 1.8 min on 16 vCPUs (Intel Xeon).", "r²SCAN+U+rVV10 single point (18 atoms, 90 k-points, spin-polarised): 39 s on 16 vCPUs (AMD EPYC).", "Together these used 39 vCPU-minutes."]}}